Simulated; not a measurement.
{"series": "Ge on B in cubic BN", "what_changes": "the dopant's concentration, and with it the shape of its ordered array", "about": "These values are gathered from the members' own records, and the series may have further members that aren't given here. A pair of members is compared in the methods that have both. The methods disagree on it if two put it in opposite orders, each by more than any stated margin, and it's otherwise too close to tell if one is within that margin. Signs are counted likewise. A percentage is null where the mean size is within the margin. Agreement between methods doesn't show that they're right.", "quantities": [{"quantity": "free electrons for each dopant, with holes negative", "methods_and_checks": ["Plane-wave PAW calculations in VASP 6.6.1 (our patched build) of ordered supercells with the undoped lattice, on r²SCAN's structures (with rVV10 in a layered host), with no spin–orbit coupling. Our own script unfolds their bands onto the host's."], "members": [{"member": "1.56% of the B sites (1.3×10²¹ cm⁻³)", "HSE06": 1.0, "r²SCAN": 1.0, "TASK": 1.0, "LAK": 1.0}, {"member": "3.12% of the B sites (2.7×10²¹ cm⁻³)", "HSE06": 1.0, "r²SCAN": 1.0, "TASK": 1.0, "LAK": 1.0}, {"member": "6.25% of the B sites (5.3×10²¹ cm⁻³)", "note": "In HSE06, r²SCAN, TASK and LAK its effect on the Fermi level is uncertain.", "HSE06": 1.0, "r²SCAN": 1.0, "TASK": 1.0, "LAK": 1.0}], "agreement": {"margin": 0.15, "all methods": {"on_each_member's_sign": {"agree": 3, "disagree": 0}, "on_each_pair's_order": {"agree": 0, "disagree": 0, "too_close_to_tell": 3}}, "r²SCAN against HSE06": {"on_each_member's_sign": {"agree": 3, "disagree": 0}, "on_each_pair's_order": {"agree": 0, "disagree": 0, "too_close_to_tell": 3}, "mean_difference": 0.0, "mean_absolute_difference_as_percent_of_the_mean_size": 0.0, "mean_absolute_difference_in_changes_between_members_as_percent_of_their_mean_size": null}, "TASK against HSE06": {"on_each_member's_sign": {"agree": 3, "disagree": 0}, "on_each_pair's_order": {"agree": 0, "disagree": 0, "too_close_to_tell": 3}, "mean_difference": 0.0, "mean_absolute_difference_as_percent_of_the_mean_size": 0.0, "mean_absolute_difference_in_changes_between_members_as_percent_of_their_mean_size": null}, "LAK against HSE06": {"on_each_member's_sign": {"agree": 3, "disagree": 0}, "on_each_pair's_order": {"agree": 0, "disagree": 0, "too_close_to_tell": 3}, "mean_difference": 0.0, "mean_absolute_difference_as_percent_of_the_mean_size": 0.0, "mean_absolute_difference_in_changes_between_members_as_percent_of_their_mean_size": null}}}, {"quantity": "the change in the gap between the host's band edges, at the undoped lattice, in eV", "methods_and_checks": ["Plane-wave PAW calculations in VASP 6.6.1 (our patched build) of ordered supercells with the undoped lattice, on r²SCAN's structures (with rVV10 in a layered host), with no spin–orbit coupling. Our own script unfolds their bands onto the host's. None of these functionals has the carriers' dynamical screening, which narrows a real doped crystal's gap, and only the hybrid has part of their exchange. The gap's narrowing by carriers missed our check: for Si in β-Ga₂O₃ and Zn in GaAs, HSE06 gave only about 12% of that inferred from measurements, and the meta-GGAs about 5%. For 11 isovalent dopants in tetrahedral hosts and In₂O₃, HSE06's change of gap, with the lattice free, always had the measured sign, and a median error of 0.02 eV, or 18% (15 to 34% in the meta-GGAs). It missed our check on the differences between one host's dopants. The array's shape matters. For 147 dopants in two shapes of cell, scaled to one concentration, r²SCAN's change of gap differed by a median of 0.012 eV (28% of it), and for one in ten by over 0.04 eV, or more than its own size. The edges are the host's own, at Γ and at X, and each is the mean of any states that the dopant splits, at one k-point of the cell. Its own states, a split-off one or another valley may lie further into the gap."], "members": [{"member": "1.56% of the B sites (1.3×10²¹ cm⁻³)", "HSE06": -0.148, "r²SCAN": -0.095, "TASK": -0.116, "LAK": -0.115}, {"member": "3.12% of the B sites (2.7×10²¹ cm⁻³)", "HSE06": -0.251, "r²SCAN": -0.155, "TASK": -0.195, "LAK": -0.195}, {"member": "6.25% of the B sites (5.3×10²¹ cm⁻³)", "note": "In HSE06, r²SCAN, TASK and LAK its effect on the Fermi level is uncertain.", "HSE06": -0.432, "r²SCAN": -0.28, "TASK": -0.365, "LAK": -0.363}], "agreement": {"margin": 0.01, "all methods": {"on_each_member's_sign": {"agree": 3, "disagree": 0}, "on_each_pair's_order": {"agree": 3, "disagree": 0}}, "r²SCAN against HSE06": {"on_each_member's_sign": {"agree": 3, "disagree": 0}, "on_each_pair's_order": {"agree": 3, "disagree": 0}, "mean_difference": 0.1, "mean_absolute_difference_as_percent_of_the_mean_size": 36.2, "mean_absolute_difference_in_changes_between_members_as_percent_of_their_mean_size": 34.9}, "TASK against HSE06": {"on_each_member's_sign": {"agree": 3, "disagree": 0}, "on_each_pair's_order": {"agree": 3, "disagree": 0}, "mean_difference": 0.0517, "mean_absolute_difference_as_percent_of_the_mean_size": 18.7, "mean_absolute_difference_in_changes_between_members_as_percent_of_their_mean_size": 12.3}, "LAK against HSE06": {"on_each_member's_sign": {"agree": 3, "disagree": 0}, "on_each_pair's_order": {"agree": 3, "disagree": 0}, "mean_difference": 0.0527, "mean_absolute_difference_as_percent_of_the_mean_size": 19.0, "mean_absolute_difference_in_changes_between_members_as_percent_of_their_mean_size": 12.7}}}, {"quantity": "the change in the gap once the lattice is free, in eV", "methods_and_checks": ["Plane-wave PAW calculations in VASP 6.6.1 (our patched build) of ordered supercells with the undoped lattice, on r²SCAN's structures (with rVV10 in a layered host), with no spin–orbit coupling. Our own script unfolds their bands onto the host's. None of these functionals has the carriers' dynamical screening, which narrows a real doped crystal's gap, and only the hybrid has part of their exchange. The gap's narrowing by carriers missed our check: for Si in β-Ga₂O₃ and Zn in GaAs, HSE06 gave only about 12% of that inferred from measurements, and the meta-GGAs about 5%. For 11 isovalent dopants in tetrahedral hosts and In₂O₃, HSE06's change of gap, with the lattice free, always had the measured sign, and a median error of 0.02 eV, or 18% (15 to 34% in the meta-GGAs). It missed our check on the differences between one host's dopants. The array's shape matters. For 147 dopants in two shapes of cell, scaled to one concentration, r²SCAN's change of gap differed by a median of 0.012 eV (28% of it), and for one in ten by over 0.04 eV, or more than its own size. The edges are the host's own, at Γ and at X, and each is the mean of any states that the dopant splits, at one k-point of the cell. Its own states, a split-off one or another valley may lie further into the gap. To that is added the undoped host's change of gap, in r²SCAN, under the strain that would free the doped cell."], "members": [{"member": "1.56% of the B sites (1.3×10²¹ cm⁻³)", "HSE06": -0.166, "r²SCAN": -0.113, "TASK": -0.134, "LAK": -0.132}, {"member": "3.12% of the B sites (2.7×10²¹ cm⁻³)", "HSE06": -0.287, "r²SCAN": -0.191, "TASK": -0.231, "LAK": -0.231}, {"member": "6.25% of the B sites (5.3×10²¹ cm⁻³)", "note": "In HSE06, r²SCAN, TASK and LAK its effect on the Fermi level is uncertain.", "HSE06": -0.504, "r²SCAN": -0.353, "TASK": -0.437, "LAK": -0.435}], "agreement": {"margin": 0.01, "all methods": {"on_each_member's_sign": {"agree": 3, "disagree": 0}, "on_each_pair's_order": {"agree": 3, "disagree": 0}}, "r²SCAN against HSE06": {"on_each_member's_sign": {"agree": 3, "disagree": 0}, "on_each_pair's_order": {"agree": 3, "disagree": 0}, "mean_difference": 0.1, "mean_absolute_difference_as_percent_of_the_mean_size": 31.3, "mean_absolute_difference_in_changes_between_members_as_percent_of_their_mean_size": 29.0}, "TASK against HSE06": {"on_each_member's_sign": {"agree": 3, "disagree": 0}, "on_each_pair's_order": {"agree": 3, "disagree": 0}, "mean_difference": 0.0517, "mean_absolute_difference_as_percent_of_the_mean_size": 16.2, "mean_absolute_difference_in_changes_between_members_as_percent_of_their_mean_size": 10.4}, "LAK against HSE06": {"on_each_member's_sign": {"agree": 3, "disagree": 0}, "on_each_pair's_order": {"agree": 3, "disagree": 0}, "mean_difference": 0.053, "mean_absolute_difference_as_percent_of_the_mean_size": 16.6, "mean_absolute_difference_in_changes_between_members_as_percent_of_their_mean_size": 10.4}}}, {"quantity": "the Fermi level's depth into the conduction band, in eV", "methods_and_checks": ["Plane-wave PAW calculations in VASP 6.6.1 (our patched build) of ordered supercells with the undoped lattice, on r²SCAN's structures (with rVV10 in a layered host), with no spin–orbit coupling. Our own script unfolds their bands onto the host's. The rise of the absorption edge, or of the Fermi level over the valence edge, missed our check: for 10 donors in oxides and GaN, HSE06's was always above the measured one, by a median of 0.24 eV, or 82%, and the meta-GGAs' by 0.23 to 0.29 eV. It had the right order in 39 of the 41 pairs of one lab's samples that differ by over 0.05 eV. Between two shapes of cell, for 120 donors and acceptors in r²SCAN, the dopant's effect on the Fermi level differed by a median of 0.006 eV (2% of its depth), and for one in ten by over 0.04 eV (9%). Its effect on the mass differed by under 4% of the mass for nine in ten."], "members": [{"member": "1.56% of the B sites (1.3×10²¹ cm⁻³)", "HSE06": 0.497, "r²SCAN": 0.473, "TASK": 0.502, "LAK": 0.461}, {"member": "3.12% of the B sites (2.7×10²¹ cm⁻³)", "HSE06": 0.781, "r²SCAN": 0.735, "TASK": 0.781, "LAK": 0.718}, {"member": "6.25% of the B sites (5.3×10²¹ cm⁻³)", "note": "In HSE06, r²SCAN, TASK and LAK its effect on the Fermi level is uncertain.", "HSE06": 1.234, "r²SCAN": 1.144, "TASK": 1.218, "LAK": 1.133}], "agreement": {"margin": 0.03, "all methods": {"on_each_member's_sign": {"agree": 3, "disagree": 0}, "on_each_pair's_order": {"agree": 3, "disagree": 0}}, "r²SCAN against HSE06": {"on_each_member's_sign": {"agree": 3, "disagree": 0}, "on_each_pair's_order": {"agree": 3, "disagree": 0}, "mean_difference": -0.0533, "mean_absolute_difference_as_percent_of_the_mean_size": 6.4, "mean_absolute_difference_in_changes_between_members_as_percent_of_their_mean_size": 9.0}, "TASK against HSE06": {"on_each_member's_sign": {"agree": 3, "disagree": 0}, "on_each_pair's_order": {"agree": 3, "disagree": 0}, "mean_difference": -0.00367, "mean_absolute_difference_as_percent_of_the_mean_size": 0.8, "mean_absolute_difference_in_changes_between_members_as_percent_of_their_mean_size": 2.8}, "LAK against HSE06": {"on_each_member's_sign": {"agree": 3, "disagree": 0}, "on_each_pair's_order": {"agree": 3, "disagree": 0}, "mean_difference": -0.0667, "mean_absolute_difference_as_percent_of_the_mean_size": 8.0, "mean_absolute_difference_in_changes_between_members_as_percent_of_their_mean_size": 8.8}}}, {"quantity": "the electrons' optical mass, in free electron masses", "methods_and_checks": ["Plane-wave PAW calculations in VASP 6.6.1 (our patched build) of ordered supercells with the undoped lattice, on r²SCAN's structures (with rVV10 in a layered host), with no spin–orbit coupling. Our own script unfolds their bands onto the host's. The masses missed our check against measured plasma energies: for 10 pairs of host and dopant, HSE06's median error was 32%, and the meta-GGAs' 19 to 34%. In HSE06, Mo in In₂O₃ got no mass, and counts as a miss. P in Ge was within 1%, Sn in In₂O₃ about 10% too light, C in GaAs 45% too heavy, and Nb in SrTiO₃ 65% too light. Two labs' masses for Al in ZnO themselves differ by a factor of 1.8. Between two shapes of cell, for 120 donors and acceptors in r²SCAN, the dopant's effect on the Fermi level differed by a median of 0.006 eV (2% of its depth), and for one in ten by over 0.04 eV (9%). Its effect on the mass differed by under 4% of the mass for nine in ten."], "members": [{"member": "1.56% of the B sites (1.3×10²¹ cm⁻³)", "HSE06": 0.404, "r²SCAN": 0.421, "TASK": 0.4, "LAK": 0.429}, {"member": "3.12% of the B sites (2.7×10²¹ cm⁻³)", "HSE06": 0.427, "r²SCAN": 0.449, "TASK": 0.425, "LAK": 0.455}, {"member": "6.25% of the B sites (5.3×10²¹ cm⁻³)", "note": "In HSE06, r²SCAN, TASK and LAK its effect on the Fermi level is uncertain.", "HSE06": 0.451, "r²SCAN": 0.48, "TASK": 0.454, "LAK": 0.48}], "agreement": {"margin": 0.04, "all methods": {"on_each_member's_sign": {"agree": 3, "disagree": 0}, "on_each_pair's_order": {"agree": 1, "disagree": 0, "too_close_to_tell": 2}}, "r²SCAN against HSE06": {"on_each_member's_sign": {"agree": 3, "disagree": 0}, "on_each_pair's_order": {"agree": 1, "disagree": 0, "too_close_to_tell": 2}, "mean_difference": 0.0227, "mean_absolute_difference_as_percent_of_the_mean_size": 5.3, "mean_absolute_difference_in_changes_between_members_as_percent_of_their_mean_size": null}, "TASK against HSE06": {"on_each_member's_sign": {"agree": 3, "disagree": 0}, "on_each_pair's_order": {"agree": 1, "disagree": 0, "too_close_to_tell": 2}, "mean_difference": -0.001, "mean_absolute_difference_as_percent_of_the_mean_size": 0.7, "mean_absolute_difference_in_changes_between_members_as_percent_of_their_mean_size": null}, "LAK against HSE06": {"on_each_member's_sign": {"agree": 3, "disagree": 0}, "on_each_pair's_order": {"agree": 1, "disagree": 0, "too_close_to_tell": 2}, "mean_difference": 0.0273, "mean_absolute_difference_as_percent_of_the_mean_size": 6.4, "mean_absolute_difference_in_changes_between_members_as_percent_of_their_mean_size": null}}}, {"quantity": "the electrons' optical mass over that of the undoped host's rigid bands with as many, less one, in %", "methods_and_checks": ["Plane-wave PAW calculations in VASP 6.6.1 (our patched build) of ordered supercells with the undoped lattice, on r²SCAN's structures (with rVV10 in a layered host), with no spin–orbit coupling. Our own script unfolds their bands onto the host's. Between two shapes of cell, for 120 donors and acceptors in r²SCAN, the dopant's effect on the Fermi level differed by a median of 0.006 eV (2% of its depth), and for one in ten by over 0.04 eV (9%). Its effect on the mass differed by under 4% of the mass for nine in ten."], "members": [{"member": "1.56% of the B sites (1.3×10²¹ cm⁻³)", "HSE06": -1.0, "r²SCAN": 1.0, "TASK": 1.0, "LAK": 1.0}, {"member": "3.12% of the B sites (2.7×10²¹ cm⁻³)", "HSE06": -1.0, "r²SCAN": 2.0, "TASK": 1.0, "LAK": 1.0}, {"member": "6.25% of the B sites (5.3×10²¹ cm⁻³)", "note": "In HSE06, r²SCAN, TASK and LAK its effect on the Fermi level is uncertain.", "HSE06": -3.0, "r²SCAN": 0.0, "TASK": 0.0, "LAK": -1.0}], "agreement": {"margin": 8.0, "all methods": {"on_each_member's_sign": {"agree": 0, "disagree": 0, "too_close_to_tell": 3}, "on_each_pair's_order": {"agree": 0, "disagree": 0, "too_close_to_tell": 3}}, "r²SCAN against HSE06": {"on_each_member's_sign": {"agree": 0, "disagree": 0, "too_close_to_tell": 3}, "on_each_pair's_order": {"agree": 0, "disagree": 0, "too_close_to_tell": 3}, "mean_difference": 2.67, "mean_absolute_difference_as_percent_of_the_mean_size": null, "mean_absolute_difference_in_changes_between_members_as_percent_of_their_mean_size": null}, "TASK against HSE06": {"on_each_member's_sign": {"agree": 0, "disagree": 0, "too_close_to_tell": 3}, "on_each_pair's_order": {"agree": 0, "disagree": 0, "too_close_to_tell": 3}, "mean_difference": 2.33, "mean_absolute_difference_as_percent_of_the_mean_size": null, "mean_absolute_difference_in_changes_between_members_as_percent_of_their_mean_size": null}, "LAK against HSE06": {"on_each_member's_sign": {"agree": 0, "disagree": 0, "too_close_to_tell": 3}, "on_each_pair's_order": {"agree": 0, "disagree": 0, "too_close_to_tell": 3}, "mean_difference": 2.0, "mean_absolute_difference_as_percent_of_the_mean_size": null, "mean_absolute_difference_in_changes_between_members_as_percent_of_their_mean_size": null}}}, {"quantity": "the lattice's mean linear strain over the dopants' density, in Å³", "methods_and_checks": ["r²SCAN in VASP 6.6.1 (our patched build): the stress of an ordered supercell, relaxed at the undoped lattice, over the host's stiffness. Against measured lattices, for 17 dopants in Si, Ge, diamond, GaAs, GaSb and two oxides, the median error in the strain over the dopants' density was 0.25 Å³, or 9%, with every sign right, which passed our check. In those oxides, Nb's in SrTiO₃ was 1% too large, and Sn's in In₂O₃ 37% too small. It has no layered host."], "members": [{"member": "1.56% of the B sites (1.3×10²¹ cm⁻³)", "r²SCAN": 3.43}, {"member": "3.12% of the B sites (2.7×10²¹ cm⁻³)", "r²SCAN": 3.44}, {"member": "6.25% of the B sites (5.3×10²¹ cm⁻³)", "note": "In HSE06, r²SCAN, TASK and LAK its effect on the Fermi level is uncertain.", "r²SCAN": 3.45}]}]}